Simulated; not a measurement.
{"formula": "NaZn(OH)3·3H2O", "space_group": "P-1", "property": "band gap", "method": {"name": "HSE06, without phonons or spin–orbit coupling, but for the values that name the coupling", "program": "dft"}, "notes": ["Coordinates of k are in the reciprocal axes of the conventional cell."], "values": {"band_gap_eV": 5.63, "gap_type": "indirect, but nearly direct", "valence_top_at": "zone-boundary point k = (0, 0, 0.5)", "conduction_bottom_at": "Γ", "least_direct_gap_eV": 5.64, "least_direct_gap_at": "Γ", "band_gap_with_spin_orbit_eV": 5.62}, "structure": {"cell": {"a": 3.275, "b": 7.987, "c": 10.996, "alpha": 94.8, "beta": 97.84, "gamma": 94.31}, "sites": [["Na", "2i", 0.1912, 0.2143, 0.2737], ["Zn", "2i", 0.2321, 0.4131, 0.8268], ["O", "2i", 0.1507, 0.3361, 0.649], ["O", "2i", 0.2455, 0.9774, 0.3772], ["O", "2i", 0.2346, 0.6625, 0.5934], ["O", "2i", 0.2344, 0.4533, 0.1501], ["O", "2i", 0.2222, 0.2295, 0.9336], ["O", "2i", 0.3872, 0.8995, 0.8626], ["H", "2i", 0.0651, 0.8121, 0.071], ["H", "2i", 0.1119, 0.8611, 0.3652], ["H", "2i", 0.0979, 0.6699, 0.5093], ["H", "2i", 0.1961, 0.5423, 0.607], ["H", "2i", 0.1995, 0.3813, 0.0722], ["H", "2i", 0.3409, 0.0181, 0.8821], ["H", "2i", 0.5317, 0.9711, 0.4111], ["H", "2i", 0.42, 0.3134, 0.6285], ["H", "2i", 0.5242, 0.8585, 0.9382]], "relaxed_in": "r²SCAN+rVV10", "starting_structure": "a calculated one from the Materials Project"}, "ground_state": {"method": "r²SCAN+rVV10", "program": "dft", "energy_above_hull_meV_per_atom": 8, "band_gap_eV": 4.15, "magnetic_order": "none"}, "notes_on_the_results": {"notes": ["At their nearest, the two edges' k-points lie 0.29 Å⁻¹ apart.", "The gap with spin–orbit coupling is HSE06's, less the 0.01 eV that the coupling takes from the gap in r²SCAN on this structure."], "on_the_method": {"known_error": "In our tests on crystals other than halides to which it gave 4 to 6 eV, HSE06 missed 14 measured band gaps by 0.4 eV on average, nearly always too narrow, and 28 edges of absorption by as much, either way."}}, "run_times": {"this_property": ["HSE06 single point with band energies (34 atoms, 24 k-points, bands at 4 k-points): 31 s on 16 vCPUs (AMD EPYC).", "r²SCAN single point, 2 runs (34 atoms): 5 s (32 k-points) and 14 s (144 k-points) on 16 vCPUs (AMD EPYC).", "r²SCAN single point with band energies, 2 runs (34 atoms, 32 k-points): 7 s (bands at 15 k-points) and 11 s (bands at 129 k-points) on 16 vCPUs (AMD EPYC).", "r²SCAN+SOC single point with band energies (34 atoms, 32 k-points, with a search for the band edges over many further k-points): 21 s on 16 vCPUs (AMD EPYC).", "Together these used 24 vCPU-minutes.", "Of these, the runs added for a study of the band edges with spin–orbit coupling (methods run: r²SCAN, r²SCAN+SOC) used 15 vCPU-minutes.", "A calculation may also rest on runs that weren't added for it."]}}